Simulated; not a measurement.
{"formula": "Sr2Cu2ZnO2Se2", "space_group": "I4/mmm", "property": "refractive index and optical absorption", "method": {"name": "r²SCAN by independent particles, moved to HSE06's gap, without excitons, local fields, phonons or spin–orbit coupling", "program": "dft", "known_error": "In our tests on 54 crystals with direct gaps over 1.2 eV, it missed the refractive index measured below the gap by 3% on average, while Abbe numbers were about a quarter too high, and absorption near the edge was often only half the measured."}, "notes": ["The onsets share the error of HSE06's gap. In our tests on 80 compounds of Cu or Ag, HSE06 missed the measured gap by 0.35 eV on average, and was usually too narrow.", "The remaining notes are on the crystal's structure and ground state.", "r²SCAN binds monovalent Cu in oxides too weakly against divalent Cu and the metal, by about 0.1 eV for each Cu atom in our test against measurement. So it makes Cu₂O unstable against CuO and Cu, though the real one is stable.", "r²SCAN puts Cu's and Ag's filled d levels too high, so such a compound's gap is typically 0.6 to 1.1 eV too narrow, and can close."], "caution": "Some of these results are doubtful; see the notes after them.", "structure": {"cell": {"a": 4.051, "c": 18.444}, "sites": [["Sr", "4e", 0, 0, 0.4121], ["Cu", "4d", 0, 0.5, 0.25], ["Zn", "2a", 0, 0, 0], ["O", "4c", 0, 0.5, 0], ["Se", "4e", 0, 0, 0.1699]], "relaxed_in": "r²SCAN", "starting_structure": "a calculated one from the Alexandria database"}, "values": {"refractive_index_at_long_wavelengths": 2.46, "electronic_permittivity": 6.04, "refractive_index_at_589_nm": 2.66, "birefringence_at_long_wavelengths": 0.024, "birefringence_at_589_nm": 0.007, "abbe_number": null, "onset_of_direct_absorption_at_1_per_μm_eV": 2.02, "onset_above_band_gap_eV": 0.08, "onset_of_direct_absorption_at_10_per_μm_eV": 3.56, "direct_absorption_at_589_nm_per_μm": 1.4, "efficiency_of_an_ideal_solar_cell_0.5_μm_thick_by_direct_absorption_percent": 20.0}, "ground_state": {"method": "r²SCAN", "program": "dft", "energy_above_hull_meV_per_atom": 20, "magnetic_order": "none"}, "notes_on_the_results": {"notes": ["Every transition is moved up by 0.79 eV, which makes the least direct gap 1.94 eV, as in HSE06. That is also its band gap.", "The transition across r²SCAN's least direct gap, at Γ, is allowed: its Kane energy 2|p|²/m is 1.81 eV, as a mean over polarisations (2.7 across c and 0.00 along c). That is summed over the 2 transitions within about 0.03 eV of the lowest.", "Some polarisation reaches 1 per μm at 1.97 eV, and at 2.56 eV all of them do, a spread of 0.59 eV. By axis, it is first reached at 1.97 eV across c and 2.56 eV along c.", "Up to 9 eV, the mean ε₂, smoothed, has peaks of 6.3 at 4.9 eV, 7.2 at 5.9 eV and 8.8 at 7.5 eV.", "Light of 589 nm lies above the direct gap, so the index there is the real part of a complex one, which we haven't tested and which can change fast with the wavelength. The mean index rises by 0.1040 from 656 to 486 nm, for an Abbe number of 16.0, which doesn't count, since the crystal absorbs at or near those wavelengths.", "Sunlight (AM1.5G) offers 16.1 mA/cm² above the band gap of 1.94 eV, of which a film 500 nm thick on a mirror, with no reflection at its front, absorbs 13.3. With only the radiative loss of a perfect absorber with that gap, a film's efficiency would be 20.0%.", "Spin–orbit coupling, which is left out, narrows the band gap by 0.05 eV, and may move the onsets by as much."]}, "run_times": {"this_property": ["HSE06 single point with band energies (9 atoms, 147 k-points, bands at 3 k-points): 40 s on 16 vCPUs (AMD EPYC).", "r²SCAN single point with independent-particle optics, 2 runs (9 atoms, 100 k-points): 11 s (1 k-point for the optics, 23 empty bands) and 1.8 min (42 empty bands) on 4 vCPUs (AMD EPYC).", "Together these used 19 vCPU-minutes."]}}